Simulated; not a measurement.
{"formula": "KSb", "space_group": "P2_1/c", "property": "an insulator's optical gap, which is its quasiparticle gap less the exciton's binding", "method": {"name": "G₀W₀ with the Wannier–Mott model, starting from the crystal as relaxed in r²SCAN+rVV10", "program": "dft", "as_run": ["Optical gap by G₀W₀, with the Wannier–Mott model in place of the Bethe–Salpeter equation, in the DFT code, from r²SCAN's states on its structure from r²SCAN+rVV10. Spin–orbit coupling, phonons and the ions' screening are left out."], "by_quantity": ["optical gap: G₀W₀ and the Wannier–Mott model, for the lowest exciton, which may be dark or indirect; with the binding by the Wannier–Mott model"], "in_general": "The lowest singlet exciton's binding energy is taken off G₀W₀'s gap from r²SCAN, which copper can make 1 eV too low. Spin–orbit coupling, phonons and the ions' screening are left out. The result missed 45 measured optical gaps above 3 eV by 0.4 eV on average, against HSE06's 0.8. It was 0.3 eV too high in d⁰ and f⁰ oxides under 5 eV, probably partly because our basis is incomplete, and averaged 0.3 too low above 5 eV. The DFT code calculates the quasiparticle levels and solves the equation. Our own scripts extrapolate both in k-points and basis, subtract the binding from the gap, and use the Wannier–Mott formula for an exciton that is too wide.", "caveats": ["No parameter was fitted to measurement, but r²SCAN is G₀W₀'s usual start here because it came nearest to measured gaps in tests, which may have included this crystal."]}, "notes": ["Optical gap by G₀W₀, with the Wannier–Mott model in place of the Bethe–Salpeter equation, in the DFT code, from r²SCAN's states on its structure from r²SCAN+rVV10. Spin–orbit coupling, phonons and the ions' screening are left out."], "caution": "Some of these results are doubtful; see the notes after them.", "values": {"optical_gap_by_G₀W₀_and_the_Wannier–Mott_model_in_eV": "1.46 (with the binding by the Wannier–Mott model)", "energy_of_the_lowest_direct_exciton_by_G₀W₀_and_the_Wannier–Mott_model_in_eV": 1.48, "excess_of_the_least_direct_gap_over_the_band_gap_by_G₀W₀_before_the_exciton_in_eV": 0.03, "binding_energy_of_the_exciton_that_the_optical_gap_counts_in_eV": "0.1 (by the Wannier–Mott model)", "band_gap_by_G₀W₀_before_the_exciton_in_eV": 1.56, "is_found_to_have_a_dark_or_weak_lowest_exciton_with_no_bright_line_within_0.4_eV_(counted_as_no_if_its_brightness_isn't_calculated)": false}, "structure": {"cell": {"a": 7.149, "b": 6.932, "c": 13.352, "beta": 115.02}, "sites": [["K", "4e", 0.2205, 0.0992, 0.3313], ["K", "4e", 0.2403, 0.6675, 0.5325], ["Sb", "4e", 0.3175, 0.1677, 0.6217], ["Sb", "4e", 0.3207, 0.5995, 0.2869]], "relaxed_in": "r²SCAN+rVV10", "starting_structure": "a measured one from the Crystallography Open Database"}, "notes_on_the_results": {"notes": ["Band gap by G₀W₀: 1.56 eV, indirect, from a point near k = (0.12, 0, 0.25) to a point near k = (0.25, 0, −0.06). At their nearest, the two edges' k-points lie 0.15 Å⁻¹ apart. The least direct gap is 1.58 eV, at a point near k = (0.21, 0, 0.03). Here k is in the reciprocal axes of the conventional cell.", "The exciton is too wide for the equation's k-meshes, so its binding there isn't settled. The Wannier–Mott model stands in, with r²SCAN's masses and an electronic permittivity of 7.23 by perturbation theory. It gives a binding energy of 0.10 eV. The exciton's brightness isn't calculated.", "Optical gap: 1.46 eV, with a numerical error of about 0.08 eV. The binding energy is taken off the band gap, which lies a little under the least direct one.", "Spin–orbit coupling narrows r²SCAN's gap by 0.03 eV, which isn't included."], "on_the_method": {"caveats": ["The exciton is too wide for the equation's k-meshes, so its binding there isn't settled. The Wannier–Mott model stands in, with r²SCAN's masses and an electronic permittivity of 7.23 by perturbation theory. It gives a binding energy of 0.10 eV."], "uncertainty_of_the_calculation": {"optical gap": "0.08 eV"}}}, "run_times": {"this_calculation": ["G₀W₀@r²SCAN quasiparticle energies with their ground state, 3 runs (16 atoms): from 16 s (4 k-points, 1,457 bands, 100 eV screening cutoff) to 42 s (2 k-points, 3,005 bands, 165 eV screening cutoff) on 16 vCPUs (AMD EPYC), summing to 83 s.", "G₀W₀@r²SCAN quasiparticle energies with their ground state, 2 runs (16 atoms, 2 k-points): 70 s (1,457 bands, 100 eV screening cutoff) and 2.1 min (1,585 bands, 105 eV screening cutoff) on 4 vCPUs (Intel Xeon).", "G₀W₀@r²SCAN quasiparticle energies with their ground state (16 atoms, 2 k-points, 5,828 bands, 260 eV screening cutoff): 2.9 min on 60 vCPUs (AMD EPYC).", "r²SCAN+rVV10 single point with band energies (16 atoms, 48 k-points, bands at 1 k-point): 7 s on 16 vCPUs (AMD EPYC).", "r²SCAN single point (16 atoms, 18 k-points): 23 s on 4 vCPUs (Intel Xeon).", "r²SCAN single point (16 atoms, 72 k-points): 11 s on 16 vCPUs (AMD EPYC).", "r²SCAN single point with band energies, 7 runs (16 atoms): from 7 s (48 k-points, bands at 33 k-points) to 20 s (72 k-points, bands at 1 k-point) on 16 vCPUs, summing to 83 s.", "r²SCAN DFPT permittivity and Born charges with their ground state (16 atoms, 90 k-points, 480-point k-mesh for the field's response in a reduced basis): 11 min on 16 vCPUs (AMD EPYC).", "BSE@r²SCAN singlet and triplet excitons with their ground state and RPA screening, 4 runs (16 atoms, 7 valence and 6 conduction bands, 481 empty bands in the screening, 50 eV screening cutoff): from 51 s (12 k-points) to 4.7 min (36 k-points) on 16 vCPUs (AMD EPYC), summing to 7.7 min.", "r²SCAN+SOC single point with band energies (16 atoms, 36 k-points, with a search for the band edges over many further k-points): 25 s on 16 vCPUs (AMD EPYC).", "Together these used 9.1 vCPU-hours."]}}